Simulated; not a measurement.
{"formula": "Cs2TlMoF6", "space_group": "Fm-3m", "property": "lattice thermal conductivity", "of": {"temperature_K": 300}, "method": {"name": "harmonic phonons by finite displacements in r²SCAN+U", "program": "Our DFT code for the forces and phonopy 4.13 for the interpolation, with our own scripts for the force constants and sums", "known_error": "In our tests of r²SCAN, 11 of 136 crystals with a measured structure had an imaginary mode, and in 7 crystals whose lowest mode was at 20i to 73i cm⁻¹, VASP's lay within 9 cm⁻¹ of it."}, "notes": ["The vibrations are calculated without spin–orbit coupling, which can shift them with such heavy atoms.", "The remaining notes are on the crystal's structure and ground state.", "The gap in r²SCAN+U may be too narrow, but a U on Mo or W can also open a gap in a crystal that is really a metal.", "r²SCAN+U can choose the wrong magnetic order, or give one to a crystal that really has none."], "caution": "Some of these results are doubtful; see the notes after them.", "values": {"conductivity_W_per_m_K": null}, "structure": {"cell": {"a": 9.421}, "sites": [["Cs", "8c", 0.25, 0.25, 0.25], ["Tl", "4a", 0, 0, 0], ["Mo", "4b", 0.5, 0.5, 0.5], ["F", "24e", 0.2808, 0, 0]], "relaxed_in": "r²SCAN+U (U = 2.7 eV on Mo)", "starting_structure": "a measured one from the Crystallography Open Database"}, "ground_state": {"method": "r²SCAN+U", "program": "our DFT code", "energy_above_hull_meV_per_atom": 0, "magnetic_order": "ferromagnetic", "kind_of_order_is_decided_in_this_method": false}, "notes_on_the_results": {"notes": ["No conductivity was calculated, since the Boltzmann equation needs every phonon to be real.", "There are imaginary modes at 6 of the 6 wavevectors that were calculated. The lowest calculated mode is 44i cm⁻¹ at Γ. It has 100% of its kinetic energy on F. F moves furthest. So the crystal would distort at 0 K, unless zero-point motion prevents it. Heat can make such a structure stable, which harmonic phonons can't show.", "The remaining notes are on the crystal's structure and ground state.", "The magnetic order is undecided, since the lowest states are too close to rank with confidence.", "The gap depends on the order: in r²SCAN+U and on the same k-points, another state, with opposed spins and no net moment, has a gap that is 0.11 eV wider."]}, "run_times": {"this_property": ["Our DFT code, r²SCAN+U single point, 5 runs (10 atoms, 4×4×4 k-mesh, spin-polarised): 12 to 41 s each on 4 vCPUs (AMD EPYC), summing to 2.3 min.", "Our DFT code, r²SCAN+U single point, 20 runs (spin-polarised): from 13 s (20 atoms, 32 k-points) to 51 s (40 atoms, 16 k-points) on 16 vCPUs (AMD EPYC), summing to 11 min.", "Our DFT code, PBEsol+U single point, 2 runs (10 atoms, spin-polarised): 6 s (4×4×4 k-mesh) and 11 s (6×6×6 k-mesh) on 4 vCPUs (AMD EPYC).", "Our DFT code, PBEsol+U relaxation (10 atoms, 4×4×4 k-mesh, spin-polarised, 5 steps): 13 s on 4 vCPUs (AMD EPYC).", "Our DFT code, PBEsol+U single point with band energies, 3 runs (10 atoms, 6×6×6 k-mesh, spin-polarised): from 10 s (bands at 17 k-points) to 15 s (bands at 33 k-points) on 4 vCPUs (AMD EPYC), summing to 36 s.", "Our DFT code, PBEsol+U DFPT permittivity and Born charges with their ground state (10 atoms, 4×4×4 k-mesh, further k-points of its own for the field's response, spin-polarised): 36 s on 4 vCPUs (AMD EPYC).", "phonopy, phonon spectrum and thermal properties from given force constants (10 atoms): 2 s on 4 vCPUs (AMD EPYC).", "phonopy, phonon density of states from given force constants (10 atoms): 3 s on 4 vCPUs (AMD EPYC).", "Together these used 3.1 vCPU-hours."]}}